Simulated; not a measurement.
{"formula": "Na2IrO3", "space_group": "C2/m", "property": "the optical frequencies, with the atoms that move in each", "method": {"name": "lattice dynamics at Γ, starting from the crystal as relaxed in PBE0", "program": "our DFT code", "run_in": "PBE0", "as_run": ["Our DFT code calculated the vibrations at Γ by perturbation theory in PBE0, for the relaxed crystal, in its magnetic order and averaged over that order's domains. The force constants come from a coarser k-mesh than usual, on which soft polar vibrations come out too soft."], "in_general": "The harmonic frequencies at the zone centre of the primitive cell are calculated in the ground state's own method and magnetic order, for a metal or an insulator. They leave out the longitudinal shift, anharmonicity and the rest of the zone, so they can't show that a crystal is stable. Against 15 or more crystals' measurements, r²SCAN's and HSE06's highest frequency was typically 2 or 3% off, more if soft. Our DFT code gives the force constants, or VASP the forces on displaced atoms, from which our own scripts take them. The scripts impose the crystal's symmetry and the acoustic sum rule, and find the modes."}, "notes": ["Our DFT code calculated the vibrations at Γ by perturbation theory in PBE0, for the relaxed crystal, in its magnetic order and averaged over that order's domains. The force constants come from a coarser k-mesh than usual, on which soft polar vibrations come out too soft."], "values": {"lowest_optical_vibration_at_Γ_in_cm⁻¹": 120, "highest_vibration_at_Γ_without_the_longitudinal_shift_in_cm⁻¹": 592}, "structure": {"cell": {"a": 5.45, "b": 9.39, "c": 5.588, "beta": 109.32}, "sites": [["Na", "2a", 0, 0, 0], ["Na", "2d", 0, 0.5, 0.5], ["Na", "4g", 0, 0.3406, 0], ["Ir", "4h", 0, 0.1677, 0.5], ["O", "4i", 0.203, 0, 0.7052], ["O", "8j", 0.2483, 0.1848, 0.2963]], "relaxed_in": "PBE0", "starting_structure": "a calculated one from the Materials Project"}, "notes_on_the_results": {"notes": ["Optical vibrations at Γ in cm⁻¹, each with the element that has the largest share of its kinetic energy: 120 (88% Na), 148 (88% Na), 154 (80% Na), 164 (51% Ir), 181 (54% Na), 203 (91% Na), 213 (87% Na), 221 (64% Na), 224 (73% Ir), 235 (73% Na), 249 (69% Ir), 251 (73% Na), 267 (96% Na), 275 (85% Na), 284 (91% Na), 369 (90% O), 378 (98% O), 379 (76% O), 410 (98% O), 418 (81% O), 423 (74% O), 451 (89% O), 453 (94% O), 467 (89% O), 492 (96% O), 494 (97% O), 515 (83% O), 527 (97% O), 530 (100% O), 532 (99% O), 535 (93% O), 587 (100% O), 592 (100% O).", "Each element's frequency in cm⁻¹, if one of its atoms moved in every primitive cell, all in step, with the other atoms held, as a root mean square over sites and directions: Na 233, Ir 223 and O 466. The root mean square of all the frequencies at Γ, with the three acoustic ones as zero, is 367 cm⁻¹."]}, "run_times": {"this_calculation": ["Our DFT code, PBE0 DFPT Γ-point phonons with their ground state (24 atoms, 18 k-points, spin-polarised): 1.7 h on 32 vCPUs (AMD EPYC)."]}}